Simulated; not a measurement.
{"formula": "Hf2Ti4Au3C3", "space_group": "C2/c", "property": "orbital make-up of the electronic states", "method": {"name": "r²SCAN, with Löwdin's projections of the states", "program": "our DFT code", "known_error": "In our tests on 61 crystals, our DFT code and VASP agreed within 0.05 eV on a centre and 1 point on a share nine times in ten, but another choice of orbitals often changes a share by 10 to 60% of itself, and typically moves a centre by 0.1 eV, or by 0.3 for an early metal's d and 0.7 for a metal's p."}, "notes": ["Our DFT code projects the states on free atoms' orbitals, made orthogonal by Löwdin's method, and our own script averages over energy, so counts and shares are approximate.", "A shell's centre is the mean energy of the middle 80% of its filled states, over all its element's atoms, and its marks are the means around their 10% and 90% points. Its count includes its share of the bonds, so a formally empty shell has one too.", "Energies are from the Fermi level, and states are counted down to −12 eV, or −17 for Hf 5d, Ti 3d and C 2p. A shell may have gaps between its marks, so its centre is a mean and needn't be a level. Weight in a distant band can pull a mark far out, and the centre too.", "Densities of states are of both spins, and are converged to about 5%, except beside narrow peaks and in dips. Those at the Fermi level are averaged over about 0.1 eV, so beside a steep edge they take in its tail.", "The rest of the states lies in shells that aren't named, such as most elements' outer s, or in no orbital, as between the atoms. Most metals' empty p shells aren't projected on, so their neighbours' counts and shares take in part of that weight.", "These states are calculated without spin–orbit coupling, which would split Au 5d and Hf 5d."], "values": {"filled_shells": {"Hf 5d": {"electrons_per_atom": 2.9, "centre_eV": -2.92, "lower_mark_eV": null, "upper_mark_eV": -0.4}, "Ti 3d": {"electrons_per_atom": 2.8, "centre_eV": -2.4, "lower_mark_eV": null, "upper_mark_eV": -0.3}, "Au 5d": {"electrons_per_atom": 9.6, "centre_eV": -5.01, "lower_mark_eV": -6.2, "upper_mark_eV": -3.3}, "C 2p": {"electrons_per_atom": 3.4, "centre_eV": -3.45, "lower_mark_eV": -5.1, "upper_mark_eV": -2.4}}, "states_at_the_fermi_level_per_eV_per_atom": 0.6, "mean_states_per_eV_per_atom_in_ranges_from_the_fermi_level": {"−1.5 to 0 eV": 0.57, "−0.3 to 0 eV": 0.7, "0 to 0.3 eV": 0.57, "0 to 1.5 eV": 0.53}, "shares_at_the_fermi_level_percent": {"Ti 3d": 52, "Hf 5d": 19, "Au 5d": 6, "C 2p": 4, "the rest": 19}, "states_at_the_fermi_level_per_eV_per_atom_of_its_element": {"Hf 5d": 0.67, "Ti 3d": 0.94, "Au 5d": 0.15, "C 2p": 0.095}}, "structure": {"cell": {"a": 9.443, "b": 5.45, "c": 13.954, "beta": 103.1}, "sites": [["Hf", "8f", 0.0473, 0.082, 0.8967], ["Ti", "8f", 0.1105, 0.4133, 0.0807], ["Ti", "8f", 0.225, 0.4179, 0.4193], ["Au", "4e", 0, 0.5098, 0.25], ["Au", "8f", 0.2032, 0.1195, 0.2496], ["C", "4c", 0.25, 0.25, 0], ["C", "8f", 0.0837, 0.2513, 0.4999]], "relaxed_in": "r²SCAN", "starting_structure": "a calculated one from the Open Quantum Materials Database"}, "ground_state": {"method": "r²SCAN", "program": "our DFT code", "energy_above_hull_meV_per_atom": 34, "magnetic_order": "none"}, "notes_on_the_results": {"notes": ["Part of Hf 5d lies far down, among the s bands, which pull its lower mark down to −8.0 eV, so that isn't given as a value.", "Part of Ti 3d lies far down, among the s bands, which pull its lower mark down to −6.7 eV, so that isn't given as a value.", "Within 1.5 eV of the Fermi level the density of states, per eV and atom and averaged over about 0.1 eV, is highest (0.78) at −0.85 eV. Within 1.5 eV of the Fermi level it is lowest (0.20) at the lower end of that range."]}, "run_times": {"this_property": ["Our DFT code, r²SCAN single point with density of states (24 atoms, 8×8×8 k-mesh, 14×14×14 k-mesh for the density of states): 10 min on 16 vCPUs (Intel Xeon)."]}}